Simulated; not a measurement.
{"material": "amorphous SiO₂/largely crystalline HfO₂ with an oxide layer of Nd, at 3.6×10¹⁴ cations/cm²", "family": "thinner and thicker dipole layers between amorphous silica and largely crystalline hafnia", "design": {"dopant": "Nd", "codopant": null, "share": 50, "cations": 4}, "added_cations_1e14_per_cm2": {"Nd": 3.63}, "method": "Learned potentials made this structure. NEP89 quenched the two films, and PET-MAD relaxed them, and then, with every mass set to 25 u, melted the middle of the stack at 5000 K, held it at 3200 K for 4.5 ps, cooled it to 1400 K in 9 ps and then to 100 K, and relaxed it. r²SCAN in our DFT code at 500 eV (PAW, Γ point, dipole correction) then relaxed it for up to 12 steps, towards 0.12 eV/Å. Atoms tagged 0 stayed where the potentials put them, and those tagged 2 moved as one body. The undoped stacks' and crystalline oxides' values were calculated beforehand in our DFT code, with the same PAW files. A threshold shift is the vacuum step of a blank, which is the same stack with a layer of HfO₂, less this stack's. The learned potential is poor for open 4f shells, so it melted La in place of Nd, and only the DFT relaxation tells the two apart. There Nd is trivalent, with its 4f electrons held in the core, so their levels are left out of the gap. The blank's layer has as many cations as this one. What HSE06 adds to the blank is taken from a blank with eight. No cell was tested for whether bonds still join the silica to the hafnia.", "check_against_measurements": "At this dose the method failed its check. With La, Al and Y, mean shifts from the blank were 0.165 V off, where predicting no shift gives 0.166, though the three came out in the measured order. From the stack with no layer, which wasn't the check's zero, they were 0.05 V off. The measured values were interpolated or scaled from other doses, and the other elements and quantities are unchecked at this one. No measured shift was compared for Nd.", "limits": "There is no silicon channel, gate metal or fixed charge, and the layer was put at the interface by hand. The potentials have no explicit long-range electrostatics. PET-MAD's energies favour large dipoles more than r²SCAN's do, so it probably exaggerates differences between layers. The slab's free faces can set its gap. The melt's height is fixed by an assumed volume for each oxide, which the added thickness mostly repeats.", "note": "This is one small glass. Its step scatters from glass to glass by 0.6 to 1.2 V, depending on the layer, so only the mean of many is a prediction. A state's shares are as our DFT code divides it among the atoms, and another division would give other shares.", "caution": "Some of these results are doubtful; see the notes after them.", "zero_of_the_shifts": "The blank only adds HfO₂ to HfO₂, which should shift nothing, yet its vacuum step lies 0.21 ± 0.05 V from that of the stack with no layer, for an unknown cause. So the zero of these shifts is unsure by about that much, and those from the blank were mostly more negative than the measured ones.", "threshold_shift_of_all_cells_V": {"mean": -0.3, "standard_error": 0.073, "cells": 127, "mean_from_the_stack_with_no_layer": -0.086}, "r2SCAN": {"vacuum_step_hafnia_less_silica_eV": -2.017, "slab_gap_eV": 3.747, "highest_filled_state_shares": {"O": 0.95, "Si": 0.02, "Hf": 0.0, "Nd": 0.03}, "lowest_empty_state_shares": {"O": 0.4, "Si": 0.0, "Hf": 0.6, "Nd": 0.0}, "threshold_shift_V": 0.555, "largest_force_left_eV_per_angstrom": 0.381, "dopants": {"Nd": {"effective_coordination_number": 5.58, "oxygen_bond_angstrom": 2.42, "share_of_its_oxygens_on_Si": 0.5, "share_of_its_oxygens_on_Hf": 0.55}}, "Si_O_Si_bridges": 42, "oxygens_on_one_Si": 12, "O_O_bonds": 0}, "structure_from_the_learned_potentials": {"cell_angstrom": [10.5, 10.5, 28.0], "elements": "O Si O Si O O Si Si O Si O Si O O O O Si O O O O Si Si O O O Si O O O O O Si O O O O Si O O O O Si O O Si Si Si O O O Si O O Si O O O O O O Si Si O O O O O Si Si Si Si O O O O O Hf O Hf O Hf O O O O Hf O O O Hf O O O Hf Hf O O O O O Hf O O O Hf O O O O O Hf Hf Hf Hf Hf Hf O O Hf O O O O Hf Hf O Hf O O Hf O Hf O O O O Hf Hf Hf O O O O O Nd Nd Nd O O O O Nd O", "tags": "1100011110000011101010000110011010101000100101000000110010011111111111001212111211112212122112111112212212221221121221222122121222221111221212111111111111", "positions_angstrom": [[6.822, 8.968, 12.578], [0.111, 5.989, 11.647], [5.775, 4.204, 5.619], [0.482, 7.724, 6.262], [7.397, 4.171, 7.629], [2.793, 3.278, 9.879], [6.505, 2.549, 11.18], [7.385, 10.213, 11.678], [8.348, 2.44, 14.53], [7.151, 4.893, 6.182], [1.87, 5.605, 8.498], [2.647, 4.184, 8.508], [4.549, 8.046, 6.52], [10.038, 4.964, 7.494], [7.145, 2.669, 9.725], [5.39, 6.063, 10.947], [5.797, 7.196, 9.883], [0.224, 9.252, 5.718], [7.364, 7.692, 9.889], [6.677, 8.81, 7.633], [5.914, 0.941, 14.618], [1.114, 0.074, 6.171], [10.056, 5.0, 5.863], [2.691, 8.866, 8.423], [0.391, 0.531, 7.539], [6.596, 6.207, 13.197], [3.534, 1.953, 10.465], [0.072, 7.45, 7.838], [1.223, 1.496, 5.389], [10.21, 5.907, 10.034], [10.304, 1.942, 12.404], [8.544, 4.627, 5.358], [3.52, 9.439, 9.75], [0.797, 4.043, 5.382], [1.839, 10.388, 13.615], [3.434, 2.932, 5.674], [7.003, 10.154, 10.083], [5.918, 7.465, 7.151], [4.088, 4.281, 7.773], [10.306, 6.548, 5.38], [8.981, 10.207, 11.87], [8.363, 1.619, 7.724], [0.286, 5.98, 8.518], [4.468, 4.602, 12.986], [2.669, 10.062, 6.224], [7.051, 1.843, 15.29], [9.507, 0.617, 8.346], [7.537, 9.067, 8.979], [5.611, 6.534, 8.444], [2.092, 7.518, 6.21], [8.942, 9.605, 8.451], [4.738, 3.371, 6.576], [0.363, 7.508, 12.121], [9.683, 1.295, 9.807], [7.131, 2.637, 8.114], [1.788, 3.089, 7.636], [1.49, 5.102, 11.762], [5.706, 2.26, 7.347], [6.842, 6.506, 6.214], [6.796, 3.927, 12.042], [3.679, 0.588, 9.548], [10.054, 0.83, 11.307], [5.764, 5.188, 12.242], [8.23, 7.507, 14.491], [4.932, 2.554, 10.938], [4.854, 8.516, 9.882], [6.894, 1.234, 12.034], [3.027, 9.314, 11.308], [2.128, 10.466, 12.038], [6.832, 7.809, 13.756], [1.808, 2.898, 5.998], [3.081, 8.616, 6.858], [2.089, 3.425, 14.732], [2.014, 9.108, 22.638], [0.224, 2.952, 16.65], [5.514, 9.106, 22.634], [4.161, 8.19, 17.363], [0.379, 6.656, 18.346], [8.931, 0.239, 18.893], [3.765, 2.708, 22.2], [10.426, 8.337, 17.286], [3.761, 1.565, 18.448], [5.456, 8.025, 14.592], [1.94, 2.78, 18.54], [3.767, 4.178, 20.809], [7.266, 4.177, 20.818], [5.393, 4.326, 17.093], [2.023, 6.665, 22.582], [7.013, 5.562, 16.732], [0.264, 4.181, 20.821], [7.263, 2.704, 22.204], [2.217, 8.673, 15.616], [5.668, 2.969, 18.499], [9.013, 6.664, 22.589], [3.613, 6.754, 18.57], [0.078, 1.88, 18.47], [3.793, 5.674, 16.696], [9.457, 9.959, 15.079], [2.048, 5.408, 18.866], [2.018, 3.857, 22.63], [7.268, 1.452, 20.618], [3.795, 7.479, 15.507], [3.772, 6.706, 20.624], [0.256, 1.455, 20.623], [7.622, 8.384, 17.636], [5.517, 5.295, 21.106], [0.262, 9.426, 20.824], [7.267, 6.704, 20.627], [7.588, 1.019, 16.649], [3.762, 9.426, 20.817], [9.012, 3.855, 22.638], [1.859, 4.029, 16.874], [2.542, 4.798, 13.343], [3.765, 7.957, 22.21], [1.884, 9.526, 17.431], [0.264, 7.96, 22.217], [9.014, 5.296, 21.114], [3.318, 0.438, 16.792], [5.515, 1.412, 22.57], [7.264, 7.956, 22.214], [3.763, 1.451, 20.618], [0.341, 0.376, 17.102], [7.266, 9.424, 20.82], [5.515, 6.662, 22.583], [8.966, 9.735, 17.013], [0.262, 2.708, 22.208], [2.175, 0.248, 19.048], [5.515, 0.04, 21.101], [0.266, 6.707, 20.632], [9.012, 9.107, 22.642], [2.012, 0.043, 21.107], [5.511, 3.854, 22.63], [7.326, 6.648, 18.381], [0.695, 5.699, 16.64], [5.48, 0.453, 18.976], [9.069, 5.869, 18.9], [2.012, 1.416, 22.574], [9.012, 0.044, 21.108], [7.246, 1.662, 18.601], [2.017, 5.297, 21.108], [3.77, 3.01, 16.776], [9.01, 1.413, 22.581], [2.532, 6.484, 14.238], [5.46, 5.738, 18.878], [8.847, 2.838, 18.668], [0.212, 8.134, 14.227], [10.496, 1.53, 14.638], [8.284, 4.918, 14.528], [6.289, 3.279, 15.638], [2.894, 1.445, 11.894], [0.874, 10.436, 11.054], [1.965, 7.96, 18.742], [3.774, 1.431, 14.803], [9.624, 5.342, 12.805]]}, "structure_after_r2SCAN": {"cell_angstrom": [10.5, 10.5, 28.0], "elements": "O Si O Si O O Si Si O Si O Si O O O O Si O O O O Si Si O O O Si O O O O O Si O O O O Si O O O O Si O O Si Si Si O O O Si O O Si O O O O O O Si Si O O O O O Si Si Si Si O O O O O Hf O Hf O Hf O O O O Hf O O O Hf O O O Hf Hf O O O O O Hf O O O Hf O O O O O Hf Hf Hf Hf Hf Hf O O Hf O O O O Hf Hf O Hf O O Hf O Hf O O O O Hf Hf Hf O O O O O Nd Nd Nd O O O O Nd O", "tags": "1100011110000011101010000110011010101000100101000000110010011111111111001212111211112212122112111112212212221221121221222122121222221111221212111111111111", "positions_angstrom": [[7.078, 9.052, 12.495], [0.246, 6.32, 11.556], [5.775, 4.204, 5.619], [0.482, 7.724, 6.262], [7.397, 4.171, 7.629], [2.83, 3.279, 9.883], [6.545, 2.624, 11.19], [7.564, 10.327, 11.616], [8.318, 2.995, 14.232], [7.151, 4.893, 6.182], [1.87, 5.605, 8.498], [2.647, 4.184, 8.508], [4.549, 8.046, 6.52], [10.038, 4.964, 7.494], [7.117, 2.695, 9.71], [5.421, 6.176, 11.04], [5.802, 7.217, 9.884], [0.224, 9.252, 5.718], [7.369, 7.704, 9.88], [6.677, 8.81, 7.633], [5.742, 1.826, 14.273], [1.114, 0.074, 6.171], [10.056, 5.0, 5.863], [2.691, 8.866, 8.423], [0.391, 0.531, 7.539], [6.867, 6.289, 13.203], [3.595, 1.967, 10.458], [0.072, 7.45, 7.838], [1.223, 1.496, 5.389], [10.167, 5.968, 10.028], [10.459, 2.241, 12.117], [8.544, 4.627, 5.358], [3.523, 9.447, 9.743], [0.797, 4.043, 5.382], [1.558, 10.54, 13.43], [3.434, 2.932, 5.674], [7.068, 10.199, 10.065], [5.918, 7.465, 7.151], [4.088, 4.281, 7.773], [10.306, 6.548, 5.38], [9.17, 10.402, 11.784], [8.363, 1.619, 7.724], [0.286, 5.98, 8.518], [4.552, 4.842, 13.118], [2.669, 10.062, 6.224], [7.011, 2.45, 14.998], [9.507, 0.617, 8.346], [7.537, 9.067, 8.979], [5.611, 6.534, 8.444], [2.092, 7.518, 6.21], [8.942, 9.605, 8.451], [4.738, 3.371, 6.576], [0.274, 7.901, 11.852], [9.658, 1.453, 9.705], [7.131, 2.637, 8.114], [1.788, 3.089, 7.636], [1.779, 5.663, 11.397], [5.706, 2.26, 7.347], [6.842, 6.506, 6.214], [6.811, 4.022, 11.976], [3.73, 0.596, 9.559], [10.174, 1.034, 11.142], [5.901, 5.311, 12.324], [8.405, 7.75, 14.482], [4.959, 2.556, 11.02], [4.865, 8.546, 9.88], [7.051, 1.324, 12.005], [3.001, 9.342, 11.305], [2.087, 10.542, 11.919], [7.015, 7.904, 13.667], [1.808, 2.898, 5.998], [3.081, 8.616, 6.858], [1.963, 3.885, 14.391], [1.823, 9.813, 22.197], [-0.062, 3.704, 16.143], [5.323, 9.811, 22.193], [4.354, 8.66, 17.002], [0.206, 7.322, 17.943], [8.776, 0.966, 18.487], [3.574, 3.414, 21.759], [10.295, 9.018, 16.965], [3.599, 2.186, 17.994], [5.581, 8.219, 14.362], [1.72, 3.423, 18.008], [3.576, 4.883, 20.368], [7.075, 4.882, 20.377], [5.26, 4.934, 16.824], [1.832, 7.37, 22.142], [6.853, 6.205, 16.418], [0.073, 4.886, 20.381], [7.073, 3.409, 21.764], [2.152, 9.062, 15.446], [5.399, 3.626, 18.293], [8.823, 7.369, 22.149], [3.453, 7.393, 18.152], [-0.178, 2.568, 18.023], [3.569, 6.222, 16.337], [9.328, 10.428, 14.706], [1.819, 6.056, 18.409], [1.827, 4.562, 22.189], [7.077, 2.157, 20.178], [3.805, 7.985, 15.179], [3.582, 7.411, 20.183], [0.066, 2.16, 20.183], [7.472, 9.047, 17.237], [5.326, 6.0, 20.665], [0.071, 10.132, 20.383], [7.076, 7.41, 20.186], [7.453, 1.459, 16.26], [3.572, 10.131, 20.376], [8.821, 4.561, 22.197], [1.701, 4.664, 16.424], [2.589, 5.299, 13.083], [3.575, 8.662, 21.77], [1.646, 10.197, 17.02], [0.073, 8.665, 21.777], [8.823, 6.002, 20.673], [3.112, 1.034, 16.336], [5.324, 2.118, 22.129], [7.073, 8.662, 21.773], [3.572, 2.156, 20.177], [0.144, 1.086, 16.649], [7.075, 10.129, 20.379], [5.325, 7.367, 22.143], [8.787, 10.348, 16.595], [0.072, 3.414, 21.767], [1.995, 0.92, 18.617], [5.324, 0.745, 20.66], [0.075, 7.412, 20.191], [8.821, 9.813, 22.201], [1.822, 0.749, 20.666], [5.321, 4.559, 22.19], [7.097, 7.35, 17.991], [0.359, 6.316, 16.172], [5.295, 1.096, 18.512], [8.878, 6.581, 18.471], [1.822, 2.122, 22.134], [8.822, 0.749, 20.667], [7.022, 2.352, 18.13], [1.826, 6.002, 20.667], [3.694, 3.613, 16.352], [8.819, 2.118, 22.14], [2.538, 7.006, 13.91], [5.273, 6.334, 18.51], [8.613, 3.553, 18.163], [0.192, 8.521, 13.984], [10.356, 1.965, 14.303], [8.816, 5.348, 14.933], [6.566, 3.777, 15.848], [2.965, 1.469, 11.916], [1.002, 10.692, 10.76], [1.856, 8.62, 18.306], [3.598, 2.06, 14.372], [10.176, 5.662, 12.992]]}, "notes_on_the_results": {"known_limit": "Where our DFT code holds a lanthanide's 4f shell in the core, it uses pslibrary's PAW files with an added f projector. That projector was set by agreement with VASP, so a repeat in VASP isn't wholly independent. "}, "run_times": ["melt and quench of 2 cells with the learned potential PET-MAD, 64 runs (154 atoms): 2,499 to 5,071 s each on 4 vCPUs (AMD EPYC, Intel Xeon).", "r²SCAN relaxation in our DFT code, 127 runs (154 atoms): 107 to 627 s each on 16 vCPUs (AMD EPYC, Intel Xeon).", "HSE06 single point in our DFT code, 4 runs (154 atoms): 523 to 857 s each on 16 vCPUs (AMD EPYC, Intel Xeon)."]}